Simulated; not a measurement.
{"formula": "V2IrC", "space_group": "P6_3/mmc", "property": "electric field gradients and quadrupole couplings", "method": {"name": "r²SCAN", "program": "dft", "known_error": "These runs use's own PAW data, which differ from the ground state's."}, "notes": ["The gradients are for atoms at rest. Vzz is the tensor's principal value of largest size. A coupling is the size of eQVzz/h, for the isotope's tabulated quadrupole moment Q (Stone, IAEA, INDC(NDS)-0833, 2021).", "Spin–orbit coupling is left out, which can move the gradients at and beside Ir. In our tests it moved some heavy elements' by next to nothing, and Bi's in Bi₂Se₃ by over half."], "caution": "Some of these results are doubtful; see the notes after them.", "structure": {"cell": {"a": 2.842, "c": 13.015}, "sites": [["V", "4f", "1/3", "2/3", 0.5873], ["Ir", "2c", "1/3", "2/3", 0.25], ["C", "2a", 0, 0, 0]], "relaxed_in": "r²SCAN", "starting_structure": "a calculated one, made by putting other elements into a structure from the Materials Project or the Crystallography Open Database and relaxing it with the learned potential PET-OMat"}, "values": {"sites": {"V": {"Vzz_1e21_V_per_m2": -0.36, "asymmetry": 0.0, "isotope": "51V", "quadrupole_coupling_size_MHz": 0.452, "highest_NQR_line_MHz": 0.097}, "Ir": {"Vzz_1e21_V_per_m2": -14.3, "asymmetry": 0.0, "Vzz_axis": "along c", "isotope": "191Ir", "quadrupole_coupling_size_MHz": 282, "highest_NQR_line_MHz": 141}, "C": {"Vzz_1e21_V_per_m2": 0.03}}}, "ground_state": {"method": "r²SCAN", "program": "dft", "energy_above_hull_meV_per_atom": 10, "magnetic_order": "none"}, "notes_on_the_results": {"notes": ["By Löwdin's projections in the DFT code, Ir's d orbitals hold 7.89 electrons, and dxy + dx²−y² − (dxz + dyz)/2 − dz² is −0.10, with z along the axis of Vzz. These counts move charge from anions to cations, so they compare only between sites with like neighbours, and to about 0.03 electron. A positive imbalance makes Vzz more positive, but uneven p orbitals, which aren't counted, often outweigh it.", "The gradient at Ir is less sure than the known error says.", "At V and C, a coarser mesh of k-points may change the gradient by up to a quarter, or by 0.04 × 10²¹ V/m² where it is small.", "At C the asymmetry comes out as 0.00. Only Vzz is given as a value, and it shows only that the gradient is near zero, since in a metal so small a one may be mostly the k-mesh's noise."]}, "run_times": {"this_property": ["r²SCAN single point with electric field gradients (8 atoms, 5,887 k-points): 66 s on 4 vCPUs (Intel Xeon).", "r²SCAN single point with electric field gradients on a coarser k-mesh as a check (8 atoms, 2,420 k-points): 74 s on 4 vCPUs (Intel Xeon).", "r²SCAN single point (8 atoms, 1,156 k-points): 15 s on 4 vCPUs (AMD EPYC).", "Together these used 10 vCPU-minutes."]}}